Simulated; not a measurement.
{"formula": "Zr4NiPd", "space_group": "P4/mcc", "property": "electric field gradients and quadrupole couplings", "method": {"name": "r²SCAN", "program": "our DFT code", "known_error": "In our tests on 74 crystals, 83 quadrupole couplings of various elements lay typically 10% from the measured ones, and within 25% four times in five, though small ones can be far off."}, "notes": ["The gradients are for atoms at rest. Vzz is the tensor's principal value of largest size. A coupling is the size of eQVzz/h, for the isotope's tabulated quadrupole moment Q (Stone, IAEA, INDC(NDS)-0833, 2021).", "The gradient at Pd is what is left of large parts that cancel. In our repeats of gradients over 0.3 × 10²¹ V/m² that passed our other checks, our DFT code's and VASP's sizes differed by over a quarter at 3 of 36 sites of Pd and 12 of 55 of Pt.", "The gradient at Ni is less sure than the known error says. In our repeats of gradients over 0.3 × 10²¹ V/m² that passed our other checks, our DFT code's and VASP's sizes differed by over a quarter at 17 of 48 sites of Ni and 12 of 44 of Ir, against 4% of all others."], "caution": "Some of these results are doubtful; see the notes after them.", "values": {"sites": {"Zr": {"Vzz_1e21_V_per_m2": -7.07, "asymmetry": 0.78, "isotope": "91Zr", "quadrupole_coupling_size_MHz": 30.1, "highest_NQR_line_MHz": 8.24}, "Ni": {"Vzz_1e21_V_per_m2": 1.85, "asymmetry": 0.0, "Vzz_axis": "along c (towards a neighbouring Ni)", "isotope": "61Ni", "quadrupole_coupling_size_MHz": 7.25, "highest_NQR_line_MHz": 3.63}, "Pd": {"Vzz_1e21_V_per_m2": -8.04, "asymmetry": 0.0, "isotope": "105Pd", "quadrupole_coupling_size_MHz": 128, "highest_NQR_line_MHz": 38.5}}}, "structure": {"cell": {"a": 6.572, "c": 5.35}, "sites": [["Zr", "8m", 0.1532, 0.3306, 0], ["Ni", "2a", 0, 0, 0.25], ["Pd", "2c", 0.5, 0.5, 0.25]], "relaxed_in": "r²SCAN", "starting_structure": "a calculated one from the Alexandria database"}, "ground_state": {"method": "r²SCAN", "program": "our DFT code", "energy_above_hull_meV_per_atom": 5, "magnetic_order": "none"}, "notes_on_the_results": {"notes": ["By Löwdin's projections, Ni's d orbitals hold 8.79 electrons, and dxy + dx²−y² − (dxz + dyz)/2 − dz² is +0.06, with z along the axis of Vzz. These counts move charge from anions to cations, so they compare only between sites with like neighbours, and to about 0.03 electron. A positive imbalance makes Vzz more positive, but uneven p orbitals, which aren't counted, often outweigh it.", "At Zr and Pd, a coarser mesh of k-points may change the gradient by up to a quarter, or by 0.04 × 10²¹ V/m² where it is small."]}, "run_times": {"this_property": ["Our DFT code, r²SCAN single point with electric field gradients (12 atoms, 784 k-points): 16 s on 16 vCPUs (AMD EPYC).", "Our DFT code, r²SCAN single point with electric field gradients (12 atoms, 384 k-points): 39 s on 4 vCPUs (Intel Xeon).", "Our DFT code, r²SCAN single point (12 atoms, 384 k-points): 55 s on 4 vCPUs (Intel Xeon).", "Together these used 11 vCPU-minutes."]}}